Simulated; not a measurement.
{"film": "amorphous In–Ga–Zn oxide (In:Ga:Zn = 4:1:1)", "defect": "one added H", "method": "Plane-wave PAW DFT in VASP 6.6.1, with the potentials In_d, Ga_d_GW, Zn, O and H, at 450 eV, in a periodic amorphous cell of about 72 metal atoms, made self-consistent at the one k-point (¼, ¼, ¼). Each run begins with a rough one in PBEsol, which in a charged cell gives a BRMIX warning, as it starts from neutral atoms. Every run is a single point at a structure that r²SCAN relaxed in our DFT code, in a cell that a learned potential had quenched. A defect's structure is a minimum from a search about one site. It needn't be the lowest there, nor its charge the stable one. The cell has one defect for about 100 O, and a uniform background cancels any charge. Its O are matched to the perfect film's by the least movement, which also names any vacant site, and a distance from the defect is from the nearest of that site and its H. r²SCAN and LAK are meta-GGAs, and HSE06 is a screened hybrid. A shift is a core electron's binding energy, as XPS sees it, less its element's mean in the perfect cell. An initial-state shift has no hole, and is that of the depth of r²SCAN's 1s level, for the metals too. A shift with the hole comes from the cost in total energy of taking an electron from one atom's O 1s, In 3d, Ga 2p or Zn 2p shell and out of the cell, while the valence electrons relax, without spin, and the atoms and the other core electrons are held. That cost less the 1s level's depth is set against its mean over eight O, or two atoms of that metal, drawn at random from the perfect cell, and the difference is added to the initial-state shift. A defect's cell is aligned with the perfect one on the levels of the half of the atoms that lie furthest from the defect. The atoms described are any hydroxyl's O, the nearest metal to any H on metal and, where electrons are trapped, the nearby metal or pair of metals whose spheres gain most s electrons in r²SCAN. Beside an H, those must also match the metals that hold the electrons in our DFT code. If that leaves no O or no metal, the most changed one is added, which is that within 4 Å whose 1s level the defect moves most, up or down. In, Ga and Zn count as bonded to O within 2.65, 2.35 and 2.5 Å, and to H within 2.45, 2.2 and 2.25, and H to O within 1.3.", "film's_making": "The film is modelled by 7 cubic, periodic and stoichiometric cells of 174 atoms, with no surface and no hydrogen of their own. A learned potential cooled each from a melt, at 10 K/ps from 1,900 to 700 K, at no pressure. 1 more of this film's cells was dropped for beginning to crystallise. r²SCAN relaxed the cells to zero pressure, though a cube keeps a shear stress of about 1 GPa, and aged them: it put a vacancy (neutral, and +2) or a proton at each O, or a hydride beside each metal atom, relaxed, undid that and relaxed again, and kept any form that was over 0.04 eV lower with no O–O or metal–metal bond. A wider search can still find lower ones. A sputtered or ALD film isn't made so, and its structure may differ.", "known_errors": "An initial-state shift can have the wrong sign beside a defect: in our first 450 or so defects, r²SCAN's hole added 0.4 to 1.0 eV at a hydroxyl, and took 0.3 to 1.0 eV from a metal with trapped electrons, 0.2 ± 0.1 from a hydride's metal and 0.1 ± 0.2 from an O beside a vacancy. Beside a charged defect that was alone, with no free carriers, the shifts would be roughly 0.2 eV higher for each positive charge and lower for each negative one, which can be 100% of them, and that isn't added. The few drawn atoms leave the zero of the shifts with a hole unsure by about 0.04 eV, or 8% of a shift of 0.5 eV. In five defects' cells, a cutoff of 600 eV or four k-points moved r²SCAN's shifts by at most 0.01 eV, or 2% of their mean size. Between gases, such shifts were within about 5% of those of PySCF with all electrons, though each metal had only two or three gases. No larger cell was tried, and no second code has repeated a film.", "lab_check": "Against hydroxyls' measured O 1s shifts in eight crystalline hydroxides and oxyhydroxides, r²SCAN's were 14% (0.16 eV) off on average, mostly too small, which passes our bar of 25%. LAK's and HSE06's were 12% off. In amorphous InGaZnO₄, ZnGa₂O₄ and ZnAl₂O₄, seven separations of O 1s from a metal's line, less the same in that metal's own oxide, were 92% (0.23 eV) off in r²SCAN, which misses that bar, though the sources themselves scatter by 0.1 to 0.3 eV. The shifts of metal–metal bonds in GaSe and InSe had the right sign and were 33% too small, but are too few for a test. No shift at a vacancy or a hydride was checked.", "series": "XPS shifts: added H atoms in amorphous In–Ga–Zn oxide (In:Ga:Zn = 4:1:1)", "cell": {"name": "cell 4, site 98", "atoms_with_no_defect": "In48 Ga12 Zn12 O102", "side_Å": 13.05, "film's_density_g/cm³": 6.37}, "charge": "+1", "hydrogen_is": "a hydroxyl", "atoms_within_4_Å_of_the_defect_or_described_below,_by_their_numbers_in_this_cell,_xyz_in_Å": "H 174: 0.00 0.00 0.00; O 73: -0.01 -0.70 0.68; O 135: -1.93 1.45 0.42; O 114: 0.34 1.06 -2.31; In 27: -1.18 -2.29 -0.29; Zn 61: 2.18 -1.03 0.96; In 37: -1.38 0.24 2.30; O 118: 0.90 2.65 0.29; In 26: -0.63 2.49 -1.17; O 123: -0.49 -2.02 -2.30; Ga 57: -3.11 0.51 -0.74; O 98: 0.48 0.85 3.13; O 90: -3.01 -1.28 -0.57; In 22: 1.79 2.06 2.03; O 116: 3.15 0.63 1.26; O 77: 0.66 -3.44 -0.19; In 34: 0.71 -0.76 -3.41; O 160: -2.48 1.05 -2.40; O 95: 1.80 -1.92 2.63; O 153: 3.27 -1.74 -0.52; O 97: 3.10 1.17 -1.75", "atoms": [{"line": "O 1s of atom 73", "is": "a hydroxyl's O", "neighbours_(and_how_many_O_each_metal_has)": "In at 2.20 Å (6 O), Zn at 2.23 Å (4 O), In at 2.33 Å (6 O); H at 0.974 Å", "from_the_defect_Å": 0.97, "in_the_perfect_film": "Zn at 2.05 Å (4 O), In at 2.07 Å (6 O), In at 2.12 Å (6 O)", "moved_from_there_Å": 0.46, "initial-state_shift_in_r²SCAN_eV": 1.44, "of_which_the_change_from_the_perfect_film_eV": 1.56, "shift_with_the_hole_eV": {"r²SCAN": 2.07, "LAK": 2.24, "HSE06": 2.11}}, {"line": "In 3d of atom 37", "is": "the most changed metal within 4 Å", "neighbours": "O at 2.12, 2.12, 2.15, 2.30, 2.33 and 2.42 Å; nearest metal In at 3.18 Å", "from_the_defect_Å": 2.7, "in_the_perfect_film": "O at 2.12, 2.15, 2.16, 2.20, 2.32 and 2.44 Å; nearest metal In at 3.17 Å", "moved_from_there_Å": 0.12, "initial-state_shift_in_r²SCAN_eV": 0.6, "of_which_the_change_from_the_perfect_film_eV": 0.43, "shift_with_the_hole_eV": {"r²SCAN": 0.53, "LAK": 0.58, "HSE06": 0.54}}], "other_atoms_within_4_Å": {"columns": "the atom (and its neighbours), its distance from the defect in Å, its initial-state shift in r²SCAN, and the change in that from the perfect film, in eV", "rows": ["O 135 (In3Ga) 2.45 0.61 0.01", "O 114 (In3) 2.56 -0.83 0.07", "In 27 (6 O) 2.60 0.19 0.31", "Zn 61 (4 O) 2.60 0.10 0.16", "O 118 (In3) 2.81 -0.37 0.00", "In 26 (5 O, was 6 O) 2.82 0.40 0.07", "O 123 (In2Ga) 3.10 -0.11 0.04", "Ga 57 (4 O) 3.24 -0.07 -0.02", "O 98 (In3Zn) 3.28 0.24 0.18", "O 90 (In2Ga) 3.32 0.01 0.06", "In 22 (5 O) 3.40 -0.04 0.05", "O 116 (In2Zn2) 3.45 -0.13 0.05", "O 77 (In3Ga) 3.51 0.23 0.18", "In 34 (6 O) 3.57 -0.41 0.01", "O 160 (In2Ga, was In3Ga) 3.61 0.02 -0.04", "O 95 (In2Zn2) 3.72 -0.12 0.32", "O 153 (In2GaZn) 3.74 0.24 0.11", "O 97 (In2Ga) 3.75 -0.34 -0.01"]}, "initial-state_shifts_in_r²SCAN_of_the_cell's_101_O_other_than_a_hydroxyl's": {"mean_change_from_the_perfect_film_of_the_12_within_4_Å_eV": 0.08, "greatest_eV": {"here": 0.74, "at_the_same_sites_in_the_perfect_film": 0.64}, "number_over_+0.8_eV": {"here": 0, "at_the_same_sites_in_the_perfect_film": 0}}, "rough_addition_to_the_shifts_beside_the_defect_if_it_were_alone,_with_no_background_or_free_carriers,_as_a_point_charge_in_the_film's_calculated_static_permittivity_eV": 0.18, "mean_seconds_for_one_hole_on_16_vCPUs,_with_the_last_two_starting_from_r²SCAN's_orbitals": {"the start in PBEsol": 210, "r²SCAN": 326, "LAK": 411, "HSE06": 2650}, "run_times": ["r²SCAN ground state, with core levels and field gradients, in VASP, 2 runs (174 to 175 atoms): 749 to 780 s each on 16 vCPUs (AMD EPYC).", "single points with a core hole in r²SCAN, then LAK, then HSE06, in VASP, 2 runs (175 atoms): 3,484 to 3,710 s each on 16 vCPUs (AMD EPYC).", "LAK ground state, with core levels and field gradients, in VASP (175 atoms): 835 s on 16 vCPUs (AMD EPYC).", "HSE06 ground state, with core levels and field gradients, in VASP (175 atoms): 4,352 s on 16 vCPUs (AMD EPYC)."]}